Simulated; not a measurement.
{"formula": "ScPtAg2", "space_group": "I4/mmm", "property": "Bader charges", "method": {"name": "r²SCAN, with Bader's analysis of the density", "program": "our DFT code", "known_error": "In our tests on over 100 crystals, our DFT code's and VASP's mean charges of an element differed by 0.01 e in the median, and by about 0.3 e at most, in perchlorates, where our DFT code's match a calculation with all the electrons."}, "notes": ["A Bader charge is not an oxidation state: in a salt it's usually smaller, and in an alloy it also counts how the atoms share the space.", "Our own script averages the atoms' charges, and gives any maximum of the density on a bond between two like atoms of a non-metal or metalloid to those atoms.", "Electrons between the atoms, as in an electride, count as an atom's unless the density has a maximum there.", "The values leave out spin–orbit coupling."], "structure": {"cell": {"a": 3.907, "c": 8.958}, "sites": [["Sc", "2a", 0, 0, 0], ["Pt", "2b", 0, 0, 0.5], ["Ag", "4d", 0, 0.5, 0.25]], "relaxed_in": "r²SCAN", "starting_structure": "a calculated one from the Alexandria database"}, "values": {"mean_charges_e": {"Sc": 1.66, "Pt": -1.18, "Ag": -0.24}, "mean_basin_volumes_Å3": {"Sc": 10.3, "Pt": 22.8, "Ag": 17.6}}, "ground_state": {"method": "r²SCAN", "program": "our DFT code", "energy_above_hull_meV_per_atom": 85, "magnetic_order": "none"}, "run_times": {"this_property": ["Our DFT code, r²SCAN single point with Bader charges (4 atoms, 3,200 k-points): 26 s on 4 vCPUs (AMD EPYC)."]}}